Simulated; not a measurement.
{"formula": "Y2PdCuAl4", "space_group": "Amm2", "property": "surface energy and work function", "of": {"face": "(0 0 1)", "terminations": ["Y, with 2 Al at 0.77 Å and Pd at 1.44 Å beneath it as cut", "Y, with 2 Al at 0.76 Å and Cu at 1.44 Å beneath it as cut"]}, "method": {"name": "r²SCAN on a slab", "program": "dft", "known_error": "In our r²SCAN tests, work functions were 0.2 eV too low on average and up to 0.7 (37 faces of 16 crystals), and five elements' mean surface energies within 21% of measurement; compounds' are untested."}, "notes": ["The surface stress is rough: in our test on one face of a metal, it went from 0.8 to 1.9 N/m with the mesh and the thickness.", "The slab's two sides differ, so its energy and stress are their means, and any pair of numbers is in the order of the terminations.", "The slab is bare and stoichiometric. A learned potential (PET-OMat) chose its cut and starting positions, from which r²SCAN relaxed it, with its middle held. A reconstruction may have been missed, and no other thickness was tried."], "structure": {"cell": {"a": 6.823, "b": 4.244, "c": 10.228}, "sites": [["Y", "2a", 0, 0, 0], ["Y", "2b", 0.5, 0, 0.14], ["Pd", "2a", 0, 0, 0.2807], ["Cu", "2b", 0.5, 0, 0.8591], ["Al", "4c", 0.1991, 0, 0.7155], ["Al", "4c", 0.3065, 0, 0.4258]], "relaxed_in": "r²SCAN", "starting_structure": "a calculated one from the Open Quantum Materials Database", "slab": {"atoms": 24, "thickness_A": 15.3, "surface_cell": {"a": 4.24, "b": 6.82, "gamma": 90.0}}}, "values": {"mean_surface_energy_J_per_m2": 1.34, "work_function_eV": [2.85, 2.9], "mean_tensile_surface_stress_averaged_over_directions_N_per_m": 0.8, "outer_atoms_move_out_from_slab_middle_A": [{"Y": -0.09}, {"Y": -0.06}]}, "ground_state": {"method": "r²SCAN", "program": "dft", "energy_above_hull_meV_per_atom": 7, "magnetic_order": "none"}, "notes_on_the_results": {"notes": ["The cut breaks 27.6 Y–Al (3.32 to 3.35 Å), 6.9 Al–Al (3.05 Å), 6.9 Y–Y (3.70 Å), 3.5 Y–Cu (2.87 Å) and 3.5 Y–Pd (2.87 Å) bonds per nm², for the two new faces together."]}, "run_times": {"this_property": ["The learned potential PET-OMat, first guess at the structure, which DFT may not use (8 atoms): 9 s on 4 vCPUs (Intel Xeon).", "The learned potential PET-OMat, screening and relaxations of candidate slabs, 3 runs (at most 112 atoms): from 26 s (1 face) to 2.8 min (13 faces) on 16 vCPUs, summing to 4.0 min.", "r²SCAN relaxation in a fixed cell, 6 runs (cell with vacuum): from 18 s (16 atoms, 81 k-points, 5 steps) to 93 s (32 atoms, 36 k-points, 6 steps) on 16 vCPUs, summing to 5.3 min.", "r²SCAN single point, 12 runs: from 8 s (8 atoms, 1,352 k-points) to 1.8 min (48 atoms, 52 k-points, cell with vacuum) on 16 vCPUs, summing to 7.8 min.", "Together these used 4.6 vCPU-hours.", "These runs were for 6 cuts of its faces together."]}}